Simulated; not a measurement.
{"formula": "RbNbO3", "space_group": "P4mm", "property": "point defect", "of": {"defect": "Tb on Rb's site"}, "method": {"name": "HSE06 supercell at one k-point, with the atoms held where r²SCAN left them after a search in PBEsol, and corrected for its size, with the 4f electrons of Tb held in the core, as many as Tb³⁺ has", "program": "VASP 6.6.1, with our DFT code for the band gap and the permittivities, and pydefect 0.10.1 for the correction", "known_error": "This sort of defect wasn't checked systematically, but donors' levels deeper than 0.1 eV were 0.3 eV from measured ones on average, and anion vacancies' 0.5 eV; any level at which the 4f shell of Tb gains or loses an electron is missing, and so is any charge that needs one."}, "notes": ["Charges from +2 to 0 were calculated, in a supercell of 50 atoms whose images lie 10.2 Å apart. There, at one mean-value k-point, away from Γ, VASP relaxed ten defect structures with PBEsol, and then, with r²SCAN, the best at each charge that the defect held. A relaxation stops, often at its first step in the second functional, once it is predicted to gain under 4 meV more in the first or 8 meV in the second, and that gain is counted. One that runs out of steps may have up to 50 meV left. The size correction (after Kumagai and Oba) uses a static permittivity of 6 to 42 by axis.", "Only the nearest neighbours are listed, so longer bonds may be left out.", "A shallow level's depth isn't the hybrid's own, since the model takes its mass and permittivity from the study in r²SCAN. In such a compound of Nb, HSE06's gap may be too wide as well as too narrow, and the levels' depths err with it.", "The remaining notes are on the crystal's structure and ground state.", "The measured crystal that matches it was made under high pressure, and may be only metastable at normal pressure.", "A real form can lie above another if it is made at high pressure or temperature. DFT can also misrank two forms, as r²SCAN puts rutile above anatase, and hcp Co above bcc.", "The gap in r²SCAN is typically 20 to 30% too narrow, by our tests."], "caution": "Some of these results are doubtful; see the notes after them.", "structure": {"cell": {"a": 3.837, "c": 5.506}, "sites": [["Rb", "1a", 0, 0, 0], ["Nb", "1b", 0.5, 0.5, 0.5083], ["O", "1b", 0.5, 0.5, 0.1854], ["O", "2c", 0.5, 0, 0.5974]], "relaxed_in": "r²SCAN", "starting_structure": "a measured one from the Crystallography Open Database"}, "values": {"host_band_gap_eV": 3.06, "stable_charges": [2, 1, 0], "further_charges_may_be_stable": true, "transition_levels": [{"charges": "+2/+1", "above_valence_band_eV": 3.01, "below_conduction_band_eV": 0.06, "kind": "shallow donor"}, {"charges": "+1/0", "above_valence_band_eV": 3.05, "below_conduction_band_eV": 0.01, "kind": "shallow donor"}]}, "ground_state": {"method": "r²SCAN", "program": "our DFT code", "energy_above_hull_meV_per_atom": 19, "magnetic_order": "none"}, "notes_on_the_results": {"notes": ["VASP then ran HSE06 on two of the defect's structures and on the perfect cell, with the atoms held. Those are the states that were stable in r²SCAN or might become so, and the hybrid hasn't tested any other charge. The valence-band top is the perfect cell's highest level, moved by r²SCAN's step from its k-point to the true top, and the gap of 3.1 eV is HSE06's by our DFT code.", "As the Fermi level rises through the gap, the defect's charge goes from +2 to +1, then 0. (+2/+1) is shallow: no deeper state of its electron was found, and a hydrogen-like model with a calculated band mass of 0.51 free-electron masses binds it by roughly 0.056 eV. (+1/0) is shallow: no deeper state of its electron was found, and a hydrogen-like model with a calculated band mass of 0.51 free-electron masses binds it by roughly 0.014 eV. No negative state was found to be stable in the gap.", "Counting from the valence-band top, the study from r²SCAN's energies, in the same gap, has (+2/+1) shallow, about 0.056 eV from the conduction-band bottom by a hydrogen-like model; (+1/0) shallow, about 0.014 eV from the conduction-band bottom by a hydrogen-like model.", "At a charge of +2, it has 8 O at 2.32 to 2.61 Å, where Rb had 8 O at 2.90 to 2.93 Å, and lies 0.5 Å off the site.", "In HSE06 some of the charge is in a band at a charge of +1, so that state is left out.", "The 4f electrons of Tb are held in the core, so any band edge, level or trapping that they would bring is left out. No run was made at a negative charge, since the search stops where PBEsol shows no level of the defect's own for more electrons, so such a state isn't ruled out.", "These further numbers aren't settled. A state at a charge of +1 isn't counted, since some of the charge is in a band. If it is counted, then by HSE06's own states, at +2 and +1, (+2/+1) lies 0.48 eV below the conduction-band bottom. The energy of so spread an electron depends on the cell. At its one k-point, the perfect crystal's lowest empty level lies 0.00 eV above the conduction-band bottom, and the electron gains up to 0.16 eV by exchange with itself.", "The remaining notes are on the crystal's structure and ground state.", "The crystal's relaxation moved far from the starting structure.", "Its volume ends 17% larger and its cell's c ends 28% longer than in the measured structure from which it began, which is beyond the usual error.", "The crystal lies 19 meV per atom above another structure of this formula, a measured one (COD 1530739) in space group P-1."]}, "run_times": {"this_property": ["Our DFT code, r²SCAN single point (5 atoms, 100 k-points): 6 s on 4 vCPUs (Intel Xeon).", "Our DFT code, HSE06 single point with band energies (5 atoms, 108 k-points, bands at 2 k-points): 11 s on 16 vCPUs (AMD EPYC).", "Our DFT code, r²SCAN single point with band energies (5 atoms, 216 k-points, bands at 4 k-points): 11 s on 4 vCPUs (Intel Xeon).", "Our DFT code, r²SCAN DFPT Γ-point phonons, permittivity and Born charges with their ground state (5 atoms, 100 k-points, further k-points of its own for the field's response): 63 s on 4 vCPUs (Intel Xeon).", "pydefect, finite-size charge corrections, 8 runs: 2 to 3 s each on 4 vCPUs, summing to 17 s.", "Its runs, timed or not, include those on the perfect crystal, and the semilocal search for the defect's structures."]}}